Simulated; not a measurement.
{"formula": "Rb2CeBr2Cl4", "space_group": "I4/mmm", "property": "spin–orbit splittings at the band edges", "method": {"name": "r²SCAN with spin–orbit coupling", "program": "dft", "known_error": "In our tests on 11 semiconductors with no atom heavier than tellurium, r²SCAN's split-off energies were typically 5% under the measured ones (in Carrier and Wei, arXiv:cond-mat/0403409), while its gaps are usually too narrow, and its spin splittings have had only one test against measurement (Sakano et al., arXiv:1205.3005)."}, "notes": ["The bands, and so the gap, were made self-consistent with spin–orbit coupling, with no atom moved.", "The crystal has an inversion, which with time reversal keeps every level twofold, so no band's spins are split.", "Coordinates of k are in the reciprocal axes of the conventional cell.", "The remaining notes are on the crystal's structure and ground state.", "The gap of a halide in r²SCAN+rVV10 is typically 25 to 35% too narrow, by our tests."], "structure": {"cell": {"a": 7.356, "c": 10.623}, "sites": [["Rb", "4d", 0, 0.5, 0.25], ["Ce", "2a", 0, 0, 0], ["Br", "4e", 0, 0, 0.2611], ["Cl", "8h", 0.2504, 0.2504, 0]], "relaxed_in": "r²SCAN+rVV10", "starting_structure": "a calculated one from the Alexandria database"}, "values": {"r²SCAN_gap_without_the_coupling_eV": 1.65, "r²SCAN_gap_with_the_coupling_eV": 1.49, "valence_top_at": "Γ", "conduction_bottom_at": "near k = (0, 0, 0.67)", "valence_spin_splitting_meV": 0, "valence_spin_splitting_coefficient_α_eV_Å": 0, "conduction_spin_splitting_meV": 0, "conduction_spin_splitting_coefficient_α_eV_Å": 0}, "ground_state": {"method": "r²SCAN+rVV10", "program": "dft", "energy_above_hull_meV_per_atom": 12, "magnetic_order": "none"}, "notes_on_the_results": {"notes": ["Without the coupling, neither edge is a threefold level that lies clear of the other bands, so no split-off energy is given."]}, "run_times": {"this_property": ["r²SCAN single point, 2 runs (9 atoms): 5 s (3×3×3 k-mesh) and 8 s (5×5×5 k-mesh) on 4 vCPUs (Intel Xeon).", "r²SCAN single point with band energies, 2 runs (9 atoms, 3×3×3 k-mesh): 9 s (bands at 42 k-points) and 9 s (bands at 3 k-points) on 4 vCPUs (Intel Xeon).", "r²SCAN+SOC single point with band energies (9 atoms, 3×3×3 k-mesh, with a search for the band edges over many further k-points): 8 s on 16 vCPUs (Intel Xeon).", "Together these used 4.2 vCPU-minutes."]}}